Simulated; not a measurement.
{"formula": "LiCoO2", "space_group": "R-3m", "property": "the gap and the moments in a hybrid functional", "method": {"name": "a hybrid functional, starting from the crystal as relaxed in r²SCAN+U (U = 2.3 eV on Co)", "program": "dft", "settings": {"hybrid": "r2SCAN0"}, "run_in": "r²SCAN0", "as_run": ["The DFT code calculated the crystal as relaxed in r²SCAN+U, with no atom moved, in r²SCAN0, which has 25% exact exchange at every range, with the rest of exchange and correlation from r²SCAN."], "in_general": "Bands and any moments are made self-consistent in the hybrid from the ground state's magnetic order, with atoms held and without spin–orbit coupling. The less a crystal screens, the more exact exchange it needs. In our tests against 125 nonmagnetic solids' measured gaps, HSE06 was mostly nearer where PBE0 gave under 5 eV, which averaged 0.5 too wide. PBE0 was nearer above. Beyond 6.5 eV both fell short. The DFT code gives the levels and the moments, and our own scripts find the band edges among them.", "caveats": ["If this gap lies between the filled and the empty d levels of Co, a hybrid may overstate it, since in pyrite HSE06 sets such levels over 1 eV farther apart than GW does (Zhang and Jiang, 2021, Front. Chem. 9, 747972)."]}, "values": {"band_gap_by_r²SCAN0_in_eV": 5.66}, "structure": {"cell": {"a": 2.807, "c": 14.002}, "sites": [["Li", "3a", 0, 0, 0], ["Co", "3b", 0, 0, 0.5], ["O", "6c", 0, 0, 0.2398]], "relaxed_in": "r²SCAN+U (U = 2.3 eV on Co)", "starting_structure": "a measured one from the Crystallography Open Database"}, "notes_on_the_results": {"notes": ["The DFT code calculated the crystal as relaxed in r²SCAN+U, with no atom moved, in r²SCAN0, which has 25% exact exchange at every range, with the rest of exchange and correlation from r²SCAN.", "Band gap (r²SCAN0): 5.66 eV, indirect, from a point near k = (0.16, 0.01, 1.37) to a point near k = (0.27, 0, 1.14). At their nearest, the two edges' k-points lie 0.27 Å⁻¹ apart. The least direct gap is 5.75 eV, at a point near k = (0.23, 0, 1.17). If this gap lies between the filled and the empty d levels of Co, a hybrid may overstate it, since in pyrite HSE06 sets such levels over 1 eV farther apart than GW does (Zhang and Jiang, 2021, Front. Chem. 9, 747972). r²SCAN+U's own gap is 2.86 eV, and its least direct gap is 2.95 eV. Here k is in the reciprocal axes of the conventional cell."]}, "run_times": {"this_calculation": ["r²SCAN0 single point with band energies (4 atoms, 256 k-points, bands at 5 k-points): 23 s on 16 vCPUs (Intel Xeon)."]}}